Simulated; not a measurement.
{"what": "The passage of one Na atom through hexagonal bilayer SiO₂ with no defect.", "series": ["Metals through hexagonal bilayer SiO₂ with no defect (the metal changes)", "Na through openings in hexagonal bilayer SiO₂ (the opening changes)", "Na through sheets with no defect (the sheet changes)"], "method": "Plane-wave PAW DFT in our DFT code, with a smooth cutoff about 540 eV, Gaussian smearing of 0.01 eV, a dipole correction and a search for lower electronic states at each minimum and top. Structures, and every value that names no other method, are from r²SCAN+rVV10 on Γ alone, at its own lattice constant. The values of HSE06+rVV10, rev-vdW-DF2, RPBE are single points at those structures, and not their own minima or saddles. HSE06's rVV10 has our DFT code's own fitted damping. RPBE has no dispersion. The periodic cell is neutral, with one guest, and the sheet free-standing, with no substrate, metal film or field. Energies are static, with no zero-point or thermal terms, and with collinear spin and no spin–orbit coupling.", "search": "The learned potential PET-MAD-S 1.6 proposed the structures: it dropped the atom on up to ten spots of each face (or of one, where they're alike) and put it at 16 random places in the sheet, all within 3.2 Å of the cell's middle, and relaxed 3 ways through, of which 1 had its minima relaxed in DFT. The minima and tops given here were then relaxed in r²SCAN+rVV10, with every atom free and the cell fixed, the tops by a climbing elastic band. The atom was also dropped on any of the usual sites that those lacked in r²SCAN+rVV10 itself. The path is the lowest over all those hops, which may be joined through copies by symmetry. Hops that looked far lower than the highest weren't climbed. No path was tried on which the atom stays behind in place of one of the sheet's, so a lower route may exist.", "lab_check": "The barriers are unchecked, as we found no measured one for a metal's passage through a known opening. Against related measurements, mostly on supported sheets or bulk crystals, r²SCAN+rVV10 missed two of our marks. Taking a top under the free atom's energy plus 0.3 eV as passable, it gave 4 of 5 reported outcomes (3 of them inferred with DFT's help), but not the only one that was blocked, Au at bilayer silica. For K on graphene it gave a binding 46% (0.46 eV) stronger, and a height just over 7% lower, than those on graphite, against marks of 25% and 7%. It met our marks on 6 bond lengths in graphene's holes (1.2% off on average; 4 are EXAFS fits of N-doped carbon powders) and on adatoms' sites and magnetism (5 of 6 right, but not Co's site).", "known_errors": "The search can miss a lower path or minimum. A second one, with other random starts and twice the effort, moved 5 of 58 random cases' barriers by over 0.1 eV: one down by 0.4 eV (53%), and four up by 8 to 14%. Another learned potential led DFT to a barrier over 0.1 eV lower in 2 of 27 (by 4 to 5%), and to such a deeper minimum in 1 of 28 (by 7% of its binding). Cells about twice as large moved 10 barriers by 0.05 eV on average (1.5% of their mean, but 45% of the smallest), and their binding energies by up to 7%, though the cases that depend most on the k-mesh weren't among them. In 4 cases VASP, on the same structures, differed by up to 0.02 eV in the barrier (at most 8%) and up to 0.13 eV in the binding energy (29% of that one).", "definitions": "A minimum counts if the guest has pulled none of the sheet's atoms from its place, or else only where no other was found. A landing is the lowest such one that an atom dropped from that side relaxed into, which can lie within the sheet, or at which the proposed paths stopped at over 2.6 Å from the middle on that side, if the way from there has the same top. A barrier is the path's top over that landing, so it leaves out the energy to get away again afterwards. The binding energy is the free atom's and the empty sheet's, less that of the deepest minimum that counts, which needn't lie on the path. A height is over the sheet's middle plane, as that lies about the atom. The solid metal is bcc Na.", "empty_sheet": {"cell": "Si28O56", "unstrained_lattice_constant_A": 5.262, "faces_are_alike": true, "widest_straight_channel_radius_to_the_nuclei_A": 2.62, "cell_moment_muB": {"r²SCAN+rVV10": 0.0, "HSE06+rVV10": 0.0, "rev-vdW-DF2": 0.0, "RPBE": 0.0}, "highest_filled_and_lowest_empty_level_from_the_upper_vacuum_eV": {"r²SCAN+rVV10": [-8.43, -2.34], "HSE06+rVV10": [-9.31, -2.25]}}, "free_atom_moment_muB": {"r²SCAN+rVV10": 1.0, "HSE06+rVV10": 1.0, "rev-vdW-DF2": 1.0, "RPBE": 1.0}, "energies": {"barrier_from_above_eV": {"r²SCAN+rVV10": 0.7, "HSE06+rVV10": 0.65, "rev-vdW-DF2": 0.75, "RPBE": 0.84}, "binding_energy_eV": {"r²SCAN+rVV10": 0.21, "HSE06+rVV10": 0.08, "rev-vdW-DF2": 0.33, "RPBE": -0.18}, "top_over_the_free_atom_eV": {"r²SCAN+rVV10": 0.49, "HSE06+rVV10": 0.57, "rev-vdW-DF2": 0.42, "RPBE": 1.02}, "deepest_minimum_over_the_solid_metal_eV": {"r²SCAN+rVV10": 0.92}, "top_over_the_solid_metal_eV": {"r²SCAN+rVV10": 1.62}}, "agreement": {"barrier_from_above": "The 4 functionals span 0.19 eV (27% of r²SCAN+rVV10's value), and agree on the sign.", "binding_energy": "The 4 functionals span 0.51 eV (243% of r²SCAN+rVV10's value), and differ in sign.", "top_over_the_free_atom": "The 4 functionals span 0.60 eV (122% of r²SCAN+rVV10's value), and agree on the sign."}, "rates": {"about": "log₁₀ of the passages a second of an atom at the upper landing, by Arrhenius's law with an assumed, and not calculated, attempt frequency of 10¹³ per second. It leaves out getting away on the far side, and the atom's leaving by easier ways.", "at_100_C": {"r²SCAN+rVV10": 3.5, "HSE06+rVV10": 4.2, "rev-vdW-DF2": 2.9, "RPBE": 1.7, "spread_in_decades": 2.6}, "at_400_C": {"r²SCAN+rVV10": 7.8, "HSE06+rVV10": 8.1, "rev-vdW-DF2": 7.4, "RPBE": 6.7, "spread_in_decades": 1.4}}, "landing_from_above": {"height_A": 3.07, "nearest_neighbours_A": {"O": [2.73, 2.73, 2.73, 2.74, 2.74, 2.74], "Si": [3.38, 3.38, 3.38, 3.38, 3.38, 3.38]}, "guest_hirshfeld_moment_muB": 0.23, "guest_bader_charge_e": 0.73, "largest_move_of_a_sheet_atom_A": 0.06, "cell_moment_muB": {"r²SCAN+rVV10": 1.0, "HSE06+rVV10": 1.0, "rev-vdW-DF2": 1.0, "RPBE": 1.0}, "highest_filled_and_lowest_empty_level_from_the_upper_vacuum_eV": {"r²SCAN+rVV10": [-2.51, -2.27], "HSE06+rVV10": [-2.58, -2.27]}}, "top_of_the_path": {"height_A": 0.0, "nearest_neighbours_A": {"O": [2.71, 2.71], "Si": [3.21, 3.21, 3.21, 3.21]}, "guest_hirshfeld_moment_muB": 0.25, "guest_bader_charge_e": 0.63, "largest_move_of_a_sheet_atom_A": 0.05, "cell_moment_muB": {"r²SCAN+rVV10": 1.0, "HSE06+rVV10": 1.0, "rev-vdW-DF2": 1.0, "RPBE": 1.0}, "highest_filled_and_lowest_empty_level_from_the_upper_vacuum_eV": {"r²SCAN+rVV10": [-3.0, -2.56], "HSE06+rVV10": [-3.15, -2.47]}, "energy_of_bending_the_sheet_alone_eV": 0.07}, "path": {"about": "From above to below, in r²SCAN+rVV10. Energies count from the landing from above, and the images' include the smearing's entropy.", "steps": [{"minimum_eV": 0.0, "height_A": 3.07, "nearest_neighbours_A": {"O": [2.73, 2.73, 2.73, 2.74, 2.74, 2.74], "Si": [3.38, 3.38, 3.38, 3.38, 3.38, 3.38]}}, {"hop": "climbed", "top_eV": 0.7, "images_height_A": [3.07, 2.36, 1.57, 0.73, 0.0, -0.73, -1.57, -2.38, -3.07], "images_eV": [0.0, 0.12, 0.46, 0.67, 0.7, 0.67, 0.46, 0.11, 0.0], "images_cell_moment_muB": [1.0, 1.0, 1.0, 1.0, 1.0, 1.0, 1.0, 1.0, 1.0]}, {"minimum_eV": 0.0, "height_A": -3.07, "nearest_neighbours_A": {"O": [2.73, 2.73, 2.73, 2.74, 2.74, 2.74], "Si": [3.38, 3.38, 3.38, 3.38, 3.38, 3.38]}}]}, "structures": {"about": "Cartesian positions in Å, from r²SCAN+rVV10, of the guest and of 24 of the sheet's atoms about its way.", "cell": [[13.155, 4.557, 0.0], [-10.524, 9.114, 0.0], [0.0, 0.0, 18.0]], "empty": ["Si 0.00 3.04 1.61", "O 0.00 3.04 0.00", "Si 0.00 3.04 -1.61", "Si 2.63 1.52 1.61", "O 2.63 1.52 0.00", "Si 2.63 1.52 -1.61", "O 1.32 2.29 2.15", "O 1.31 2.26 -2.15", "O 2.62 0.00 2.15", "O 2.65 0.00 -2.15", "O -1.31 2.27 2.15", "O -1.32 2.29 -2.15", "O -1.31 -2.27 2.15", "O -1.32 -2.29 -2.15", "Si -2.63 1.52 1.61", "O -2.63 1.52 0.00", "Si -2.63 1.52 -1.61", "O -2.64 0.00 2.15", "O -2.62 0.00 -2.15", "Si 2.63 -1.52 1.61", "O 2.63 -1.52 0.00", "Si 2.63 -1.52 -1.61", "O 1.32 -2.29 2.15", "O 1.31 -2.26 -2.15"], "landing_from_above": ["Na 0.00 0.00 3.07", "Si 0.00 3.05 1.60", "O 0.00 3.05 -0.01", "Si 0.00 3.04 -1.62", "Si 2.64 1.52 1.60", "O 2.64 1.52 -0.01", "Si 2.63 1.52 -1.62", "O 1.30 2.24 2.16", "O 1.31 2.27 -2.15", "O 2.57 0.00 2.16", "O 2.64 0.00 -2.15", "O -1.28 2.23 2.16", "O -1.32 2.29 -2.15", "O -1.29 -2.23 2.16", "O -1.32 -2.29 -2.15", "Si -2.64 1.53 1.60", "O -2.64 1.53 -0.01", "Si -2.63 1.52 -1.62", "O -2.59 0.00 2.16", "O -2.62 0.00 -2.15", "Si 2.64 -1.53 1.60", "O 2.64 -1.53 -0.01", "Si 2.63 -1.52 -1.62", "O 1.29 -2.24 2.16", "O 1.31 -2.27 -2.15"], "top_of_the_path": ["Na 0.17 0.29 0.00", "Si -0.01 3.05 1.62", "O 0.00 2.99 0.00", "Si -0.01 3.05 -1.62", "Si 2.64 1.53 1.62", "O 2.59 1.50 0.00", "Si 2.64 1.53 -1.62", "O 1.31 2.27 2.15", "O 1.31 2.27 -2.15", "O 2.64 0.00 2.15", "O 2.64 0.00 -2.15", "O -1.32 2.29 2.15", "O -1.32 2.29 -2.15", "O -1.33 -2.30 2.15", "O -1.33 -2.30 -2.15", "Si -2.64 1.52 1.62", "O -2.62 1.52 0.00", "Si -2.64 1.52 -1.62", "O -2.63 0.00 2.15", "O -2.63 0.00 -2.15", "Si 2.64 -1.52 1.62", "O 2.63 -1.50 0.00", "Si 2.64 -1.52 -1.62", "O 1.32 -2.28 2.15", "O 1.32 -2.28 -2.15"]}, "run_times": ["relaxation with r²SCAN+rVV10 in our DFT code (12 atoms): 12 s on 8 vCPUs (AMD EPYC).", "starting structures, relaxed by the learned potential PET-MAD-S 1.6 (84 atoms): 62 s on 4 vCPUs (AMD EPYC).", "r²SCAN+rVV10 relaxations in our DFT code, with searches for lower electronic states, 5 runs (84 to 85 atoms): 29 to 216 s each on 16 vCPUs (AMD EPYC).", "a search for resting places and paths, by the learned potential PET-MAD-S 1.6 (85 atoms): 478 s on 8 vCPUs (AMD EPYC).", "r²SCAN+rVV10 climbing elastic band in our DFT code, with a search for lower electronic states at its top (85 atoms): 1,593 s on 16 vCPUs (AMD EPYC).", "single points in our DFT code, with searches for lower electronic states, by r²SCAN+rVV10, rev-vdW-DF2, RPBE, 4 runs (1 to 85 atoms): 58 to 146 s each on 16 vCPUs (AMD EPYC).", "HSE06+rVV10 single point in our DFT code, started from r²SCAN+rVV10's, with searches for lower electronic states, 4 runs (1 to 85 atoms): 13 to 22 s each on one H200.", "single points in our DFT code, with searches for lower electronic states, by r²SCAN+rVV10 (84 atoms): 37 s on 16 vCPUs (AMD EPYC).", "r²SCAN+rVV10 relaxation of the solid metal in our DFT code (1 atoms): 17 s on 8 vCPUs (AMD EPYC)."]}